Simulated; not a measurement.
{"formula": "Fe2NiPt", "space_group": "P4/mmm", "property": "band gap", "method": {"name": "HSE06, without phonons or spin–orbit coupling", "program": "dft", "known_error": "In our tests HSE06 closed several narrow gaps, of up to 0.3 eV, and an optical one of 0.75 eV. A zero can also be false where the real crystal has a lower symmetry."}, "notes": ["The remaining notes are on the crystal's structure and ground state.", "r²SCAN can give a metal moments that are too large, or that the real one lacks, and can choose the wrong order."], "structure": {"cell": {"a": 3.688, "c": 3.705}, "sites": [["Fe", "2e", 0, 0.5, 0.5], ["Ni", "1a", 0, 0, 0], ["Pt", "1c", 0.5, 0.5, 0]], "relaxed_in": "r²SCAN", "starting_structure": "a calculated one from the Alexandria database"}, "values": {"band_gap_eV": 0.0}, "ground_state": {"method": "r²SCAN", "program": "dft", "energy_above_hull_meV_per_atom": 0, "band_gap_eV": 0.0, "band_gap_with_spin_orbit_eV": 0.0, "magnetic_order": "ferromagnetic"}, "notes_on_the_results": {"notes": ["Neither spin has a gap at the Fermi level in HSE06."]}, "run_times": {"this_property": ["HSE06 single point with band energies (4 atoms, 250 k-points, bands at 9 k-points, spin-polarised): 15 s on 16 vCPUs (Intel Xeon).", "HSE06 single point (4 atoms, 250 k-points, spin-polarised): 8 s on 16 vCPUs (AMD EPYC).", "Together these used 6.1 vCPU-minutes."]}}